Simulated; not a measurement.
{"formula": "ThRh2", "space_group": "P6_3/mmc", "property": "Seebeck coefficient against doping and temperature", "of": {"carriers": "holes"}, "method": {"name": "Boltzmann equation at a constant relaxation time, on r²SCAN's bands with spin–orbit coupling", "program": "The DFT code and BoltzTraP2 26.3.1", "known_error": "In our tests on six undoped semimetals at 300 K, it had the wrong sign in four, and missed the measured coefficients by 9 to 177 μV/K. In later tests with the DFT code on ScAs and WSi₂, whose bands overlap by over 1 eV, it had the right signs, and missed their small coefficients by up to 7 μV/K. Our only test on a doped crystal whose bands overlap by over 0.1 eV in r²SCAN was Cu₃SbSe₄, which is really a semiconductor, and there it missed measured coefficients by up to 340 μV/K."}, "notes": ["BoltzTraP2 interpolated the bands from 587 k-points that symmetry leaves distinct, and misses further points near the edges by about 1 meV.", "Each mass is that of one parabolic band with as many holes and the same conductivity or Seebeck coefficient. Those are of the holes alone, and count the undoped crystal's own among them.", "The values without an axis are for grains of all orientations side by side.", "While one sign of carrier conducts, the coefficient depends on how the relaxation time changes with energy, and not on its length. The second set of values has scattering in proportion to the density of states, which in doped crystals missed measurements by more, nearly always falling short, and sometimes had the wrong sign. Among undoped semimetals it had the measured sign in CoSi, NbP, NbAs, TaAs and ScAs, but on r²SCAN's bands not in Fe₂VAl.", "Doping only moves the Fermi level in the static crystal's bands, which is crude at 10²¹ per cm³. Phonon drag and polarons are left out, and whether the crystal can be so doped or so heated isn't calculated."], "caution": "Some of these results are doubtful; see the notes after them.", "values": {"net_doping_per_cm3": [1e+18, 1e+19, 1e+20, 1e+21], "seebeck_coefficient_microvolt_per_K": {"300 K": [-5, -5, -4, 10], "600 K": [-5, -5, -3, 12], "900 K": [-6, -6, -4, 14]}, "seebeck_coefficient_with_scattering_by_density_of_states_microvolt_per_K": {"300 K": [38, 38, 40, 28], "600 K": [54, 54, 53, 23], "900 K": [43, 43, 42, 16]}, "seebeck_coefficient_by_axis_microvolt_per_K": {"a": {"300 K": [0, 0, 0, 7], "600 K": [0, 0, 1, 6], "900 K": [-6, -6, -5, 0]}, "c": {"300 K": [-21, -20, -19, 18], "600 K": [-20, -20, -16, 32], "900 K": [-6, -5, -1, 49]}}, "conductivity_over_relaxation_time_1e18_per_ohm_m_s": {"300 K": [78, 78, 77, 81], "600 K": [81, 81, 81, 84], "900 K": [86, 86, 86, 88]}, "conductivity_over_relaxation_time_by_axis_1e18_per_ohm_m_s": {"a": {"300 K": [90, 89, 89, 94], "600 K": [91, 91, 91, 95], "900 K": [94, 94, 94, 95]}, "c": {"300 K": [55, 55, 54, 54], "600 K": [60, 60, 59, 61], "900 K": [69, 69, 69, 74]}}, "undoped_seebeck_coefficient_microvolt_per_K": {"300 K": -5, "600 K": -5, "900 K": -6}, "undoped_seebeck_coefficient_with_scattering_by_density_of_states_microvolt_per_K": {"300 K": 38, "600 K": 54, "900 K": 43}, "undoped_seebeck_coefficient_by_axis_microvolt_per_K": {"a": {"300 K": 0, "600 K": 0, "900 K": -6}, "c": {"300 K": -21, "600 K": -20, "900 K": -6}}, "undoped_conductivity_over_relaxation_time_1e18_per_ohm_m_s": {"300 K": 78, "600 K": 81, "900 K": 86}, "undoped_conductivity_over_relaxation_time_by_axis_1e18_per_ohm_m_s": {"a": {"300 K": 90, "600 K": 91, "900 K": 94}, "c": {"300 K": 55, "600 K": 60, "900 K": 69}}, "undoped_carriers_of_each_sign_per_cm3": {"300 K": 5.7e+20, "600 K": 6.5e+20, "900 K": 8.3e+20}, "fermi_level_below_the_valence_band_top_eV": {"300 K": [0.19, 0.2, 0.2, 0.3], "600 K": [0.21, 0.21, 0.22, 0.31], "900 K": [0.22, 0.22, 0.23, 0.31]}, "conductivity_mass_in_electron_masses": {"300 K": [0.31, 0.31, 0.31, 0.38], "600 K": [0.34, 0.34, 0.35, 0.43], "900 K": [0.41, 0.41, 0.42, 0.51]}, "seebeck_mass_in_electron_masses": {"300 K": [0.87, 0.87, 0.85, 0.64], "600 K": [0.83, 0.83, 0.81, 0.67], "900 K": [0.84, 0.84, 0.83, 0.81]}, "highest_power_factor_over_relaxation_time_1e10_W_per_m_K2_s": {"300 K": 0.75, "600 K": 1.2, "900 K": 1.6}, "doping_at_that_power_factor_per_cm3": {"300 K": 1e+21, "600 K": 1e+21, "900 K": 1e+21}, "seebeck_coefficient_at_that_power_factor_microvolt_per_K": {"300 K": 10, "600 K": 12, "900 K": 14}, "overlap_of_these_bands_eV": 0.36}, "structure": {"cell": {"a": 4.704, "c": 5.926}, "sites": [["Th", "2c", "1/3", "2/3", 0.25], ["Rh", "2a", 0, 0, 0], ["Rh", "2d", "1/3", "2/3", 0.75]], "relaxed_in": "r²SCAN", "starting_structure": "a measured one from the Crystallography Open Database"}, "ground_state": {"method": "r²SCAN", "program": "dft", "energy_above_hull_meV_per_atom": 16, "magnetic_order": "none"}, "notes_on_the_results": {"notes": ["The undoped crystal's own electrons and holes change the coefficient by 10 μV/K or more up to 10²¹ per cm³ at 300 K, up to 10²¹ at 600 K and up to 10²¹ at 900 K, and the second set's often at heavier doping and lower temperature too. Those values, of which some even have their sign reversed, hang on the overlap, and on giving electrons and holes the same relaxation time. HSE06 gives these bands no gap.", "The bands have an overlap of 0.36 eV, against an overlap of 0.50 eV without spin–orbit coupling. A narrow gap or an overlap can change much with the method, and these results with it. r²SCAN puts empty f bands too low and filled ones too high, so these results would be unreliable if the narrow f bands of Th lay near a band edge, which this calculation doesn't tell.", "Within 0.3 eV of their top, the valence bands have maxima at a point near k = (0.3, 0.3, 0) (6 valleys). Here k is in the reciprocal axes of the conventional cell. Valleys with a barrier of under 15 meV between them count as one.", "If the real crystal has a gap, even HSE06 may leave it too narrow or closed, since the structure was relaxed without one, which can move the bonds that set it.", "The undoped values hang on the overlap, and the coefficient above all on the assumption that electrons and holes have the same relaxation time. At 300, 600 and 900 K the two sets disagree even in its sign, so the bands alone don't settle it.", "The highest power factor is sought among the dopings of 10¹⁷ to 10²¹ per cm³ that give the coefficient the carriers' own sign, and leave the Fermi level within 0.5 eV of the overlap. At 300, 600 and 900 K it is still rising at one of those limits. At 300, 600 and 900 K its coefficient is under 100 μV/K in size, so the carriers' own conduction of heat would leave a poor thermoelectric."]}, "run_times": {"this_property": ["r²SCAN+SOC single point with band energies, 4 runs (6 atoms, 567 k-points): from 9 s (bands at 40 k-points) to 22 s (bands at 159 k-points) on 16 vCPUs (AMD EPYC), summing to 71 s.", "BoltzTraP2, band interpolation and Boltzmann transport (6 atoms, 11 bands, 587 irreducible k-points): 43 s on 4 vCPUs (Intel Xeon).", "BoltzTraP2, band interpolation and search for valleys (6 atoms, 11 bands, 587 irreducible k-points): 32 s on 4 vCPUs (Intel Xeon).", "Together these used 24 vCPU-minutes."]}}